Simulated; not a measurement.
{"formula": "In2Nb6VCl18", "space_group": "R-3", "property": "magnetic ordering temperature, exchange couplings and magnons", "method": {"name": "r²SCAN+U (U = 1 eV on V) fit to collinear orders' energies, with a classical Monte Carlo", "program": "The DFT code and UppASD 6.0.2", "known_error": "On oxides and fluorides with a U it was mostly too low, and came within a quarter of the measured ordering temperature for 7 of 9 in our first test but only 1 of 11 in a second, where it gave 0.1 to 2 times the measured one, and it was far too high for a ferromagnetic iodide."}, "notes": ["These values belong to the calculated collinear order, which may well not be the real one, and another order would have others.", "The couplings are from the energies of collinear orders, with the relaxed crystal held. 6 runs were made, in cells of up to 54 atoms. The k-meshes have 18 to 25 points.", "The remaining notes are on the crystal's structure and ground state.", "In our tests on five chlorides and bromides, the gap in r²SCAN with a U was up to 1.5 eV too narrow.", "r²SCAN+U can choose the wrong magnetic order, or give one to a crystal that really has none."], "caution": "Some of these results are doubtful; see the notes after them.", "values": {"curie_temperature_K": null}, "structure": {"cell": {"a": 9.193, "c": 25.333}, "sites": [["In", "6c", 0, 0, 0.2787], ["Nb", "18f", 0.0438, 0.2017, 0.5471], ["V", "3a", 0, 0, 0], ["Cl", "18f", 0.0298, 0.2414, 0.942], ["Cl", "18f", 0.0484, 0.2438, 0.1675], ["Cl", "18f", 0.0507, 0.2364, 0.3889]], "relaxed_in": "r²SCAN+U (U = 1 eV on V)", "starting_structure": "a calculated one from the Materials Cloud three-dimensional crystals database, as copied in the data set Massive Atomic Diversity"}, "ground_state": {"method": "r²SCAN+U", "program": "dft", "energy_above_hull_meV_per_atom": 9, "magnetic_order": "ferromagnetic", "kind_of_order_is_decided_in_this_method": false}, "notes_on_the_results": {"notes": ["The fit is too poor for any of the figures below to be given as a value. Such a misfit comes from couplings of more than two spins, from orbitals that are filled differently in different orders, or from longer couplings than could be fitted.", "They are fitted to E = −Σ J e·e over pairs of unit vectors, so a positive J favours parallel spins. There are 2 couplings, out to 10.0 Å, which take in those of longer bonds. Of the couplings, 1 is too small to tell from none, and taken as none. The fit misses the energies by 0.02 meV per spin, where those energies span 0.06 meV per spin. The spins are V 3.0 μB, by the orders' net moments.", "No coupling reaches 0.01 meV, so its spins are as good as free, and there are no values.", "The remaining notes are on the crystal's structure and ground state.", "The magnetic order is undecided, since the lowest states are too close to rank with confidence. The spins lie 9.2 Å or more apart and hardly couple, so they would be paramagnetic at all but the lowest temperatures."]}, "run_times": {"this_property": ["r²SCAN+U single point, 6 runs (54 atoms, spin-polarised): from 26 s (25 k-points) to 69 s (18 k-points) on 16 vCPUs (AMD EPYC), summing to 4.5 min."]}}